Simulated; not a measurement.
{"film": "amorphous Ga–Zn oxide (Ga:Zn = 1:5)", "defect": "an oxygen vacancy", "method": "Plane-wave PAW DFT in VASP 6.6.1, with the potentials In_d, Ga_d_GW, Zn, O and H, at 450 eV, in a periodic amorphous cell of about 72 metal atoms, made self-consistent at the one k-point (¼, ¼, ¼). Each run begins with a rough one in PBEsol, which in a charged cell gives a BRMIX warning, as it starts from neutral atoms. Every run is a single point at a structure that r²SCAN relaxed in our DFT code, in a cell that a learned potential had quenched. A defect's structure is a minimum from a search about one site. It needn't be the lowest there, nor its charge the stable one. The cell has one defect for about 100 O, and a uniform background cancels any charge. Its O are matched to the perfect film's by the least movement, which also names any vacant site, and a distance from the defect is from the nearest of that site and its H. r²SCAN and LAK are meta-GGAs, and HSE06 is a screened hybrid. A shift is a core electron's binding energy, as XPS sees it, less its element's mean in the perfect cell. An initial-state shift has no hole, and is that of the depth of r²SCAN's 1s level, for the metals too. A shift with the hole comes from the cost in total energy of taking an electron from one atom's O 1s, In 3d, Ga 2p or Zn 2p shell and out of the cell, while the valence electrons relax, without spin, and the atoms and the other core electrons are held. That cost less the 1s level's depth is set against its mean over eight O, or two atoms of that metal, drawn at random from the perfect cell, and the difference is added to the initial-state shift. A defect's cell is aligned with the perfect one on the levels of the half of the atoms that lie furthest from the defect. The atoms described are any hydroxyl's O, the nearest metal to any H on metal and, where electrons are trapped, the nearby metal or pair of metals whose spheres gain most s electrons in r²SCAN. Beside an H, those must also match the metals that hold the electrons in our DFT code. If that leaves no O or no metal, the most changed one is added, which is that within 4 Å whose 1s level the defect moves most, up or down. In, Ga and Zn count as bonded to O within 2.65, 2.35 and 2.5 Å, and to H within 2.45, 2.2 and 2.25, and H to O within 1.3. Sites with no such form, which can be most of them, give no value. Two sites that lead to one form count once, and a quantity is over those that have it in all its methods.", "film's_making": "The film is modelled by 7 cubic, periodic and stoichiometric cells of 150 atoms, with no surface and no hydrogen of their own. A learned potential cooled each from a melt, at 30 K/ps from 1,900 to 700 K, at no pressure. Most compositions were cooled more slowly, but those like this one then tend to crystallise. 1 more of this film's cells was dropped for beginning to crystallise. r²SCAN relaxed the cells to zero pressure, though a cube keeps a shear stress of about 1 GPa, and aged them: it put a vacancy (neutral, and +2) or a proton at each O, or a hydride beside each metal atom, relaxed, undid that and relaxed again, and kept any form that was over 0.04 eV lower with no O–O or metal–metal bond. A wider search can still find lower ones. A sputtered or ALD film isn't made so, and its structure may differ.", "known_errors": "An initial-state shift can have the wrong sign beside a defect: in our first 450 or so defects, r²SCAN's hole added 0.4 to 1.0 eV at a hydroxyl, and took 0.3 to 1.0 eV from a metal with trapped electrons, 0.2 ± 0.1 from a hydride's metal and 0.1 ± 0.2 from an O beside a vacancy. Beside a charged defect that was alone, with no free carriers, the shifts would be roughly 0.2 eV higher for each positive charge and lower for each negative one, which can be 100% of them, and that isn't added. The few drawn atoms leave the zero of the shifts with a hole unsure by about 0.04 eV, or 8% of a shift of 0.5 eV. In five defects' cells, a cutoff of 600 eV or four k-points moved r²SCAN's shifts by at most 0.01 eV, or 2% of their mean size. Between gases, such shifts were within about 5% of those of PySCF with all electrons, though each metal had only two or three gases. No larger cell was tried, and no second code has repeated a film.", "lab_check": "Against hydroxyls' measured O 1s shifts in eight crystalline hydroxides and oxyhydroxides, r²SCAN's were 14% (0.16 eV) off on average, mostly too small, which passes our bar of 25%. LAK's and HSE06's were 12% off. In amorphous InGaZnO₄, ZnGa₂O₄ and ZnAl₂O₄, seven separations of O 1s from a metal's line, less the same in that metal's own oxide, were 92% (0.23 eV) off in r²SCAN, which misses that bar, though the sources themselves scatter by 0.1 to 0.3 eV. The shifts of metal–metal bonds in GaSe and InSe had the right sign and were 33% too small, but are too few for a test. No shift at a vacancy or a hydride was checked.", "summary_of": "XPS shifts", "density_g/cm³": 5.27, "cells": 7, "the Ga 2p shift of a metal with a share of the trapped electrons at charge 0, with the hole, in eV": {"values": 17, "mean": {"r²SCAN": -0.32, "LAK": -0.33, "HSE06": -0.36}, "standard_deviation": {"r²SCAN": 0.27, "LAK": 0.28, "HSE06": 0.3}, "least": {"HSE06": -0.9}, "most": {"r²SCAN": 0.06, "LAK": 0.07, "HSE06": 0.08}}, "the Ga 2p shift of the most changed metal within 4 Å at charge +2, with the hole, in eV": {"values": 4, "how_many_of_those_are_of_a_form_that": {"leaves a lasting rearrangement of the film": 1}, "mean": {"r²SCAN": 0.91, "LAK": 0.91, "HSE06": 1.04}, "standard_deviation": {"r²SCAN": 0.3, "LAK": 0.29, "HSE06": 0.38}, "least": {"r²SCAN": 0.58, "LAK": 0.61, "HSE06": 0.61}, "most": {"r²SCAN": 1.2, "LAK": 1.19, "HSE06": 1.39}}, "the O 1s shift of the most changed O within 4 Å at charge +2, with the hole, in eV": {"values": 29, "how_many_of_those_are_of_a_form_that": {"leaves a lasting rearrangement of the film": 12, "lies over another that a wider search found at its site": 4}, "mean": {"r²SCAN": 0.4, "LAK": 0.41, "HSE06": 0.43}, "standard_deviation": {"r²SCAN": 0.46, "LAK": 0.46, "HSE06": 0.49}, "least": {"LAK": -0.86, "HSE06": -0.92}, "most": {"r²SCAN": 1.28, "LAK": 1.29, "HSE06": 1.34}, "mean_by_the_atom's_neighbours,_or_for_a_hydroxyl's_H_by_its_O's": {"GaZn2 (5 values)": {"r²SCAN": 0.5, "LAK": 0.53, "HSE06": 0.54}, "GaZn3 (12 values)": {"r²SCAN": 0.49, "LAK": 0.51, "HSE06": 0.53}, "Zn3 (3 values)": {"r²SCAN": -0.56, "LAK": -0.57}, "Zn4 (7 values)": {"r²SCAN": 0.5, "LAK": 0.5, "HSE06": 0.53}}}, "the O 1s shift of the most changed O within 4 Å at charge 0, with the hole, in eV": {"values": 28, "how_many_of_those_are_of_a_form_that": {"leaves a lasting rearrangement of the film": 2}, "mean": {"r²SCAN": -0.16, "LAK": -0.17, "HSE06": -0.19}, "standard_deviation": {"r²SCAN": 0.34, "LAK": 0.34, "HSE06": 0.36}, "least": {"r²SCAN": -0.84, "LAK": -0.84, "HSE06": -0.9}, "most": {"r²SCAN": 0.6, "LAK": 0.59, "HSE06": 0.59}, "mean_by_the_atom's_neighbours,_or_for_a_hydroxyl's_H_by_its_O's": {"GaZn2 (8 values)": {"r²SCAN": -0.28, "LAK": -0.28, "HSE06": -0.31}, "GaZn3 (6 values)": {"r²SCAN": 0.21, "LAK": 0.21, "HSE06": 0.2}, "Zn3 (3 values)": {"LAK": -0.65, "HSE06": -0.71}, "Zn4 (9 values)": {"LAK": -0.21, "HSE06": -0.21}}}, "the Zn 2p shift of a metal with a share of the trapped electrons at charge 0, with the hole, in eV": {"values": 33, "how_many_of_those_are_of_a_form_that": {"leaves a lasting rearrangement of the film": 4}, "mean": {"r²SCAN": 0.09, "LAK": 0.06, "HSE06": 0.02}, "standard_deviation": {"r²SCAN": 0.38, "LAK": 0.39, "HSE06": 0.42}, "most": {"r²SCAN": 0.74, "LAK": 0.77, "HSE06": 0.78}, "mean_by_the_atom's_neighbours,_or_for_a_hydroxyl's_H_by_its_O's": {"2 O (6 values)": {"r²SCAN": 0.57, "LAK": 0.53, "HSE06": 0.54}, "3 O (27 values)": {"r²SCAN": -0.02, "LAK": -0.05, "HSE06": -0.09}}}, "the Zn 2p shift of the most changed metal within 4 Å at charge +2, with the hole, in eV": {"values": 25, "how_many_of_those_are_of_a_form_that": {"leaves a lasting rearrangement of the film": 11, "lies over another that a wider search found at its site": 4}, "mean": {"r²SCAN": 0.9, "LAK": 0.91, "HSE06": 0.96}, "standard_deviation": {"r²SCAN": 0.41, "LAK": 0.4, "HSE06": 0.45}, "least": {"r²SCAN": -0.13, "LAK": -0.13, "HSE06": -0.19}, "most": {"r²SCAN": 1.94, "LAK": 1.87, "HSE06": 2.12}, "mean_by_the_atom's_neighbours,_or_for_a_hydroxyl's_H_by_its_O's": {"3 O (18 values)": {"r²SCAN": 0.97, "LAK": 0.98, "HSE06": 1.05}, "4 O (5 values)": {"r²SCAN": 0.38, "LAK": 0.39, "HSE06": 0.39}}}, "the change from the perfect film in the mean initial-state shift of the O within 4 Å of the defect at charge +2, in eV": {"values": 29, "how_many_of_those_are_of_a_form_that": {"leaves a lasting rearrangement of the film": 12, "lies over another that a wider search found at its site": 4}, "mean": {"r²SCAN": 0.21}, "standard_deviation": {"r²SCAN": 0.1}, "least": {"r²SCAN": -0.09}, "most": {"r²SCAN": 0.39}}, "the change from the perfect film in the mean initial-state shift of the O within 4 Å of the defect at charge 0, in eV": {"values": 28, "how_many_of_those_are_of_a_form_that": {"leaves a lasting rearrangement of the film": 2}, "mean": {"r²SCAN": -0.01}, "standard_deviation": {"r²SCAN": 0.09}, "most": {"r²SCAN": 0.14}}, "the change from the perfect film in the number of the cell's O with an initial-state shift of over +0.8 eV at charge +2": {"values": 29, "how_many_of_those_are_of_a_form_that": {"leaves a lasting rearrangement of the film": 12, "lies over another that a wider search found at its site": 4}, "mean": {"r²SCAN": 1.07}, "standard_deviation": {"r²SCAN": 1.07}, "least": {"r²SCAN": -2.0}, "most": {"r²SCAN": 3.0}}, "the change from the perfect film in the number of the cell's O with an initial-state shift of over +0.8 eV at charge 0": {"values": 28, "how_many_of_those_are_of_a_form_that": {"leaves a lasting rearrangement of the film": 2}, "mean": {"r²SCAN": 0.43}, "standard_deviation": {"r²SCAN": 0.84}, "least": {"r²SCAN": -1.0}, "most": {"r²SCAN": 2.0}}}